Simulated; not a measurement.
{"formula": "Ca2MgCu2", "space_group": "Immm", "property": "Bader charges", "method": {"name": "r²SCAN, with Bader's analysis of the density", "program": "our DFT code", "known_error": "In our tests on over 100 crystals, our DFT code's and VASP's mean charges of an element differed by 0.01 e in the median, and by about 0.3 e at most, in perchlorates, where our DFT code's match a calculation with all the electrons."}, "notes": ["A Bader charge is not an oxidation state: in a salt it's usually smaller, and in an alloy it also counts how the atoms share the space.", "Our own script averages the atoms' charges, and gives any maximum of the density on a bond between two like atoms of a non-metal or metalloid to those atoms.", "Electrons between the atoms, as in an electride, count as an atom's unless the density has a maximum there."], "values": {"mean_charges_e": {"Ca": 1.29, "Mg": 0.83, "Cu": -1.71}, "mean_basin_volumes_Å3": {"Ca": 15.8, "Mg": 15.7, "Cu": 33.6}}, "structure": {"cell": {"a": 4.283, "b": 6.006, "c": 8.917}, "sites": [["Ca", "4i", 0, 0, 0.2962], ["Mg", "2b", 0, 0.5, 0.5], ["Cu", "4g", 0, 0.2942, 0]], "relaxed_in": "r²SCAN", "starting_structure": "a calculated one from the Alexandria database"}, "ground_state": {"method": "r²SCAN", "program": "our DFT code", "energy_above_hull_meV_per_atom": 19, "magnetic_order": "none"}, "run_times": {"this_property": ["Our DFT code, r²SCAN single point with Bader charges (5 atoms, 768 k-points): 21 s on 4 vCPUs (AMD EPYC)."]}}